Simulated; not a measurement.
{"formula": "SrIrGe2", "space_group": "Cmcm", "property": "plasma frequency and Fermi velocity", "method": {"name": "r²SCAN", "program": "The DFT code and BoltzTraP2 26.3.1", "known_error": "In our tests on 28 metals, its plasma frequencies missed the measured ones by 13% in the median and were mostly too high, most of all in the magnets Fe and FeSn, at 1.7 and 2.6 times the measured."}, "notes": ["BoltzTraP2 interpolated the bands from 216 irreducible k-points. The sums over the Fermi surface are at 300 K, without spin–orbit coupling. The plasma frequency is Drude's, unscreened. All electrons are taken to have one mean free path λ, which isn't calculated. Correlations that make electrons heavier are left out."], "values": {"plasma_frequency_eV": 4.47, "rms_fermi_velocity_1e5_m_per_s": 6.17, "resistivity_times_mean_free_path_1e-16_ohm_m2": 16.1, "lowest_plasma_frequency_eV": 3.12, "highest_plasma_frequency_eV": 5.58, "resistivity_times_mean_free_path_along_best_axis_1e-16_ohm_m2": 10.5, "resistivity_times_mean_free_path_along_worst_axis_1e-16_ohm_m2": 30.4}, "structure": {"cell": {"a": 4.543, "b": 17.437, "c": 4.3}, "sites": [["Sr", "4c", 0, 0.1063, 0.25], ["Ir", "4c", 0, 0.3187, 0.25], ["Ge", "4c", 0, 0.4577, 0.25], ["Ge", "4c", 0, 0.7521, 0.25]], "relaxed_in": "r²SCAN", "starting_structure": "a calculated one from the Alexandria database"}, "ground_state": {"method": "r²SCAN", "program": "dft", "energy_above_hull_meV_per_atom": 10, "magnetic_order": "none"}, "notes_on_the_results": {"notes": ["The plasma frequency is 5.58 eV along c, 4.36 along a and 3.12 along b, with a root mean square of 4.47. On their own k-mesh, these sums have 0.43 states per eV and atom at the Fermi level.", "The resistivity times λ is 10.5 × 10⁻¹⁶ Ω m² along c, 17.2 along a and 30.4 along b, with a harmonic mean of 16.1."]}, "run_times": {"this_property": ["r²SCAN single point with band energies (8 atoms, 270 k-points, bands at 88 k-points): 30 s on 4 vCPUs (AMD EPYC).", "r²SCAN single point with band energies, 2 runs (8 atoms, 270 k-points): 8 s (bands at 216 k-points) and 13 s (bands at 320 k-points) on 16 vCPUs (AMD EPYC).", "BoltzTraP2, band interpolation and Boltzmann transport, 2 runs (8 atoms, 6 bands): 5 s (88 irreducible k-points) and 5 s (216 irreducible k-points) on 4 vCPUs (Intel Xeon).", "Together these used 8.3 vCPU-minutes."]}}